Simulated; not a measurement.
{"formula": "C13H10N2O4", "space_group": "P-1", "property": "electric field gradients and quadrupole couplings", "method": {"name": "r²SCAN+rVV10", "program": "dft", "known_error": "In our tests on 74 crystals, 83 quadrupole couplings of various elements lay typically 10% from the measured ones, and within 25% four times in five, though small ones can be far off."}, "notes": ["The gradients are for atoms at rest. Vzz is the tensor's principal value of largest size. A coupling is the size of eQVzz/h, for the isotope's tabulated quadrupole moment Q (Stone, IAEA, INDC(NDS)-0833, 2021). A site's number counts its element's sites in the structure's order.", "Our tests had no ²H, and no ¹⁴N in a molecule. Where water or a CH₃, NH₃ or NH₄ group turns, a measured coupling is an average, and can be far smaller.", "The remaining notes are on the crystal's structure and ground state.", "In a crystal of molecules, the gap in r²SCAN+rVV10 was typically 35 to 45% narrower than by G₀W₀ in our tests."], "caution": "Some of these results are doubtful; see the notes after them.", "values": {"sites": {"C1": {"Vzz_1e21_V_per_m2": 3.39, "asymmetry": 0.31}, "C2": {"Vzz_1e21_V_per_m2": -2.83, "asymmetry": 0.93}, "C3": {"Vzz_1e21_V_per_m2": 3.13, "asymmetry": 0.07}, "C4": {"Vzz_1e21_V_per_m2": 3.24, "asymmetry": 0.33}, "C5": {"Vzz_1e21_V_per_m2": 3.14, "asymmetry": 0.06}, "C6": {"Vzz_1e21_V_per_m2": 2.98, "asymmetry": 0.37}, "C7": {"Vzz_1e21_V_per_m2": -2.8, "asymmetry": 0.95}, "C8": {"Vzz_1e21_V_per_m2": 3.7, "asymmetry": 0.09}, "C9": {"Vzz_1e21_V_per_m2": 3.7, "asymmetry": 0.05}, "C10": {"Vzz_1e21_V_per_m2": 2.91, "asymmetry": 0.34}, "C11": {"Vzz_1e21_V_per_m2": 2.55, "asymmetry": 0.25}, "C12": {"Vzz_1e21_V_per_m2": -1.66, "asymmetry": 0.79}, "C13": {"Vzz_1e21_V_per_m2": 2.9, "asymmetry": 0.2}, "H1": {"Vzz_1e21_V_per_m2": 2.85, "asymmetry": 0.05, "isotope": "2H", "quadrupole_coupling_size_MHz": 0.197, "highest_NQR_line_MHz": 0.15}, "H2": {"Vzz_1e21_V_per_m2": 2.86, "asymmetry": 0.05, "isotope": "2H", "quadrupole_coupling_size_MHz": 0.198, "highest_NQR_line_MHz": 0.151}, "H3": {"Vzz_1e21_V_per_m2": 2.89, "asymmetry": 0.05, "isotope": "2H", "quadrupole_coupling_size_MHz": 0.199, "highest_NQR_line_MHz": 0.152}, "H4": {"Vzz_1e21_V_per_m2": 2.89, "asymmetry": 0.05, "isotope": "2H", "quadrupole_coupling_size_MHz": 0.2, "highest_NQR_line_MHz": 0.153}, "H5": {"Vzz_1e21_V_per_m2": 2.8, "asymmetry": 0.05, "isotope": "2H", "quadrupole_coupling_size_MHz": 0.193, "highest_NQR_line_MHz": 0.147}, "H6": {"Vzz_1e21_V_per_m2": 2.76, "asymmetry": 0.03, "isotope": "2H", "quadrupole_coupling_size_MHz": 0.191, "highest_NQR_line_MHz": 0.145}, "H7": {"Vzz_1e21_V_per_m2": 2.86, "asymmetry": 0.06, "isotope": "2H", "quadrupole_coupling_size_MHz": 0.198, "highest_NQR_line_MHz": 0.151}, "H8": {"Vzz_1e21_V_per_m2": 2.87, "asymmetry": 0.05, "isotope": "2H", "quadrupole_coupling_size_MHz": 0.199, "highest_NQR_line_MHz": 0.151}, "H9": {"Vzz_1e21_V_per_m2": 2.63, "asymmetry": 0.05, "isotope": "2H", "quadrupole_coupling_size_MHz": 0.182, "highest_NQR_line_MHz": 0.138}, "H10": {"Vzz_1e21_V_per_m2": 2.81, "asymmetry": 0.08, "isotope": "2H", "quadrupole_coupling_size_MHz": 0.194, "highest_NQR_line_MHz": 0.149}, "O1": {"Vzz_1e21_V_per_m2": -22.4, "asymmetry": 0.66, "isotope": "17O", "quadrupole_coupling_size_MHz": 13.8, "highest_NQR_line_MHz": 3.87}, "O2": {"Vzz_1e21_V_per_m2": -22.1, "asymmetry": 0.67, "isotope": "17O", "quadrupole_coupling_size_MHz": 13.7, "highest_NQR_line_MHz": 3.82}, "O3": {"Vzz_1e21_V_per_m2": -21.8, "asymmetry": 0.72, "isotope": "17O", "quadrupole_coupling_size_MHz": 13.5, "highest_NQR_line_MHz": 3.73}, "O4": {"Vzz_1e21_V_per_m2": -22.3, "asymmetry": 0.66, "isotope": "17O", "quadrupole_coupling_size_MHz": 13.8, "highest_NQR_line_MHz": 3.85}, "N1": {"Vzz_1e21_V_per_m2": -2.44, "asymmetry": 0.21, "Vzz_axis": "at 61° to its shortest bond (to O)", "isotope": "14N", "quadrupole_coupling_size_MHz": 1.21, "highest_NQR_line_MHz": 0.967}, "N2": {"Vzz_1e21_V_per_m2": -2.46, "asymmetry": 0.17, "Vzz_axis": "at 61° to its shortest bond (to O)", "isotope": "14N", "quadrupole_coupling_size_MHz": 1.22, "highest_NQR_line_MHz": 0.964}}}, "structure": {"cell": {"a": 7.515, "b": 8.141, "c": 9.144, "alpha": 102.4, "beta": 92.67, "gamma": 96.05}, "sites": [["C", "2i", 0.0079, 0.3807, 0.1311], ["C", "2i", 0.0741, 0.7452, 0.9878], ["C", "2i", 0.0955, 0.5151, 0.7783], ["C", "2i", 0.2425, 0.0076, 0.5539], ["C", "2i", 0.2468, 0.8496, 0.5858], ["C", "2i", 0.2614, 0.7736, 0.0194], ["C", "2i", 0.2831, 0.0324, 0.4125], ["C", "2i", 0.2803, 0.5359, 0.8094], ["C", "2i", 0.2888, 0.7164, 0.4747], ["C", "2i", 0.3237, 0.9008, 0.2973], ["C", "2i", 0.3246, 0.7427, 0.3335], ["C", "2i", 0.361, 0.9144, 0.1391], ["C", "2i", 0.3607, 0.6625, 0.9279], ["H", "2i", 0.0331, 0.4192, 0.6838], ["H", "2i", 0.152, 0.3921, 0.152], ["H", "2i", 0.2102, 0.1133, 0.6381], ["H", "2i", 0.2166, 0.8313, 0.6961], ["H", "2i", 0.2906, 0.5909, 0.4967], ["H", "2i", 0.3316, 0.0357, 0.1191], ["H", "2i", 0.3523, 0.6369, 0.2464], ["H", "2i", 0.3626, 0.4544, 0.7392], ["H", "2i", 0.5048, 0.9097, 0.1274], ["H", "2i", 0.5052, 0.6791, 0.9493], ["O", "2i", 0.0172, 0.982, 0.1621], ["O", "2i", 0.1808, 0.2942, 0.4697], ["O", "2i", 0.2075, 0.2017, 0.9366], ["O", "2i", 0.3689, 0.2537, 0.2976], ["N", "2i", 0.046, 0.1516, 0.9233], ["N", "2i", 0.2767, 0.2042, 0.3908]], "relaxed_in": "r²SCAN+rVV10", "starting_structure": "a measured one from the Crystallography Open Database"}, "ground_state": {"method": "r²SCAN+rVV10", "program": "dft", "energy_above_hull_meV_per_atom": 443, "magnetic_order": "none"}, "notes_on_the_results": {"notes": ["By Löwdin's projections, N1's p orbital along the axis of Vzz holds 1.13 electrons, and the two across it 1.06 each on average; N2's p orbital along the axis of Vzz holds 1.13 electrons, and the two across it 1.06 each on average. These counts move charge from anions to cations, so they compare only between sites with like neighbours, and to about 0.03 electron. In our tests an imbalance of under 0.2 electron followed the gradient poorly.", "Where the asymmetry is near 1, Vzz's sign and axis say little.", "The remaining notes are on the crystal's structure and ground state.", "Its volume ends 7% smaller than in the measured structure from which it began. The calculation leaves out thermal and zero-point expansion."]}, "run_times": {"this_property": ["r²SCAN+rVV10 single point with electric field gradients (58 atoms, 75 k-points): 44 s on 16 vCPUs (Intel Xeon).", "r²SCAN+rVV10 single point (58 atoms, 75 k-points): 36 s on 16 vCPUs (AMD EPYC).", "Together these used 21 vCPU-minutes."]}}